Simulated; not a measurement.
{"formula": "TbMn6Sn6", "space_group": "P6/mmm", "property": "surface energy and work function", "of": {"face": "(1 0 -1 1)", "termination": "2 Sn, with 3 Mn at 0.36 Å beneath it as cut"}, "method": {"name": "r²SCAN on a slab", "program": "our DFT code", "known_error": "In our r²SCAN tests on four faces of Fe and Ni, work functions were 0.25 to 1.0 eV too low, and Fe's mean surface energy matched measurement; other magnets' are untested."}, "notes": ["The slab was started in the crystal's magnetic order, and no other was tried at the face.", "The surface stress is rough: in our test on one face of a metal, it went from 0.8 to 1.9 N/m with the mesh and the thickness.", "The moments are sizes, for each element's outermost atoms, however deep those lie. Each is within a sphere whose radius is about 0.4 of its atom's shortest bond, so a change in that bond at the face changes the value by that alone.", "The cut breaks 16.9 Mn–Sn (2.79 to 2.96 Å), 16.9 Sn–Sn (3.00 to 3.61 Å), 6.8 Mn–Mn (2.84 Å), 6.8 Tb–Mn (3.63 Å) and 3.4 Tb–Sn (3.28 Å) bonds per nm², for the two new faces together.", "The slab is bare and stoichiometric. A learned potential (PET-OMat) chose its cut and starting positions, from which r²SCAN relaxed it. A reconstruction may have been missed, and no other thickness was tried.", "The values leave out spin–orbit coupling.", "The remaining notes are on the crystal's structure and ground state.", "Tb is calculated as trivalent, with its 4f electrons held in the core, so their moment and levels are left out. Its PAW file is pslibrary's, regenerated with an added f projector that was set by agreement with VASP.", "The ground state's values with spin–orbit coupling are our DFT code's without it, plus the changes that VASP finds in r²SCAN, since our DFT code can't add it with our PAW files that hold 4f electrons in the core.", "r²SCAN can give a metal moments that are too large, or that the real one lacks, and can choose the wrong order.", "r²SCAN's large moments on Mn made several metals' volumes over 5% too large in our tests."], "caution": "The crystal's structure or ground state is in some doubt; see the notes after the results.", "values": {"surface_energy_J_per_m2": 0.9, "work_function_eV": 4.35, "tensile_surface_stress_averaged_over_directions_N_per_m": 1.3, "outer_atoms_move_out_from_slab_middle_A": {"Sn": {"least": -0.06, "greatest": 0.16}}, "moment_within_spheres_of_topmost_atoms_μB": {"Mn": 4.09}, "their_moment_within_spheres_in_the_crystal_μB": {"Mn": 3.74}}, "structure": {"cell": {"a": 5.685, "c": 9.143}, "sites": [["Tb", "1a", 0, 0, 0], ["Mn", "6i", 0.5, 0, 0.2469], ["Sn", "2c", "1/3", "2/3", 0], ["Sn", "2d", "1/3", "2/3", 0.5], ["Sn", "2e", 0, 0, 0.3358]], "relaxed_in": "r²SCAN", "starting_structure": "a measured one from the Crystallography Open Database", "slab": {"atoms": 39, "thickness_A": 13.0, "surface_cell": {"a": 5.69, "b": 10.77, "gamma": 74.7}}}, "ground_state": {"method": "r²SCAN", "program": "our DFT code", "energy_above_hull_meV_per_atom": 5, "magnetic_order_without_4f_moments": "ferromagnetic", "kind_of_order_is_decided_in_this_method": false}, "notes_on_the_results": {"notes": ["The remaining notes are on the crystal's structure and ground state.", "Its volume ends 7% larger than in the measured structure from which it began, which is beyond the usual error.", "The magnetic order is undecided, since the lowest states are too close to rank with confidence."]}, "run_times": {"this_property": ["The learned potential PET-OMat, first guess at the structure, which DFT may not use (13 atoms): 9 s on 4 vCPUs (Intel Xeon).", "The learned potential PET-OMat, screening and relaxations of candidate slabs, 3 runs (at most 96 atoms): from 66 s (1 face) to 2.3 min (12 faces) on 16 vCPUs, summing to 4.7 min.", "Our DFT code, r²SCAN relaxation in a fixed cell, 4 runs (spin-polarised, cell with vacuum, 5 steps): from 70 s (26 atoms, 49 k-points) to 3.0 min (39 atoms, 28 k-points) on 16 vCPUs (AMD EPYC), summing to 8.2 min.", "Our DFT code, r²SCAN single point, 8 runs (spin-polarised): from 22 s (13 atoms, 800 k-points) to 5.9 min (39 atoms, 60 k-points, cell with vacuum) on 16 vCPUs (AMD EPYC), summing to 20 min.", "Together these used 8.9 vCPU-hours.", "These runs were for 4 cuts of its faces together."]}}